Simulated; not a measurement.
{"formula": "Sr2Bi2O5", "space_group": "Pnma", "property": "relaxed structure and ground state", "method": {"name": "LDA", "program": "dft", "in_general": "The crystal is relaxed with density functional theory in a plane-wave PAW code, using LDA, the local density approximation, with spin. DFT starts from a learned potential's guess (PET-MAD or PET-OMat) where that lies near the starting structure, and from the starting structure too where the guess goes far. A few collinear magnetic orders are tried wherever a moment survives, and the relaxation keeps the starting symmetry unless such an order lowers it. All this is at 0 K, for perfectly ordered crystals, without zero-point energy, spin–orbit coupling, a Hubbard U or long-range dispersion forces.", "caveats": ["Spin–orbit coupling, which is left out, may narrow this gap. In our tests on 266 insulators with bismuth, pooled over methods from PBE and r²SCAN to hybrids and G₀W₀, it took 0.45 eV off the gap in the median, and up to 1.7.", "Its PAW files were made for PBE, and in tests two programs' LDA formation energies typically differed by 0.01 eV per atom, and by 0.02 in oxides.", "It has also been described in Cmcm. This is the ordered structure in its subgroup Pnma."]}, "structure": {"cell": {"a": 13.955, "b": 6.083, "c": 7.52}, "sites": [["Sr", "4c", 0.0526, 0.25, 0.1231], ["Sr", "4c", 0.0645, 0.25, 0.6266], ["Bi", "4c", 0.3051, 0.25, 0.3649], ["Bi", "4c", 0.3119, 0.25, 0.8866], ["O", "4c", 0.2524, 0.25, 0.6276], ["O", "8d", 0.0877, 0.5072, 0.3677], ["O", "8d", 0.0936, 0.5084, 0.8816]], "relaxed_in": "LDA", "starting_structure": "a calculated one from the Materials Project", "before_relaxation": {"space_group": "Pnma", "cell": {"a": 14.326, "b": 6.208, "c": 7.675}, "sites": [["Sr", "4c", 0.0527, 0.25, 0.123], ["Sr", "4c", 0.0654, 0.25, 0.6266], ["Bi", "4c", 0.3068, 0.25, 0.3675], ["Bi", "4c", 0.314, 0.25, 0.884], ["O", "4c", 0.2551, 0.25, 0.6278], ["O", "8d", 0.0874, 0.5091, 0.3671], ["O", "8d", 0.0938, 0.5101, 0.882]]}}, "values": {"volume_Å3_per_atom": 17.73, "density_g_per_cm3": 7.01, "formation_energy_eV_per_atom": -2.225, "band_gap_eV": 2.22, "least_direct_gap_eV": 2.28, "magnetic_order": "none"}, "notes_on_the_results": {"notes": ["Relaxed Sr₂Bi₂O₅: space group Pnma, 36 atoms in the primitive cell, 17.73 Å³ per atom, 7.01 g/cm³", "Neighbours: Sr1 has 6 O (2 at 2.46, 2 at 2.47 and 2 at 2.51 Å) [distorted SrO₆ trigonal prism]. Sr2 has 7 O at 2.51 to 2.62 Å. Bi1 and Bi2 have 3 O at 2.04 to 2.12 Å [BiO₃ trigonal pyramid]. O1 has 2 Bi at 2.11 and 2.12 Å (137° apart) and 1 Sr at 2.62 Å. O2 and O3 have 1 Bi at 2.04 Å and 3 Sr at 2.46 to 2.59 Å. The shortest Bi–Bi distance is 3.46 Å, Sr–Bi 3.46 Å and Sr–Sr 3.74 Å.", "Formation energy: −2.225 eV per atom, from fcc Sr (space group Fm-3m), rhombohedral Bi (space group R-3m) and O₂ molecules.", "Magnetism: no moments survive from a start with parallel spins.", "Band gap (LDA): 2.22 eV, indirect, from Γ to a point near k = (0, 0.28, 0). At their nearest, the two edges' k-points lie 0.29 Å⁻¹ apart. The least direct gap is 2.28 eV, at a point near k = (0, 0.21, 0). Spin–orbit coupling, which is left out, may narrow this gap. In our tests on 266 insulators with bismuth, pooled over methods from PBE and r²SCAN to hybrids and G₀W₀, it took 0.45 eV off the gap in the median, and up to 1.7. Here k is in the reciprocal axes of the conventional cell."]}, "run_times": {"this_calculation": ["The learned potential PET-MAD, first guess at the structure, which DFT may not use (36 atoms): 17 s on 4 vCPUs (Intel Xeon).", "LDA single point, 2 runs (36 atoms): 33 s (64 k-points) and 45 s (18 k-points, spin-polarised) on 4 vCPUs.", "LDA relaxation (36 atoms, 18 k-points, 6 steps): 16 s on 16 vCPUs (AMD EPYC).", "LDA single point with band energies, 2 runs (36 atoms, 18 k-points): 15 s (bands at 37 k-points) and 33 s (bands at 18 k-points) on 16 vCPUs (AMD EPYC).", "LDA single point with band energies (36 atoms, 18 k-points, bands at 7 k-points): 19 s on 4 vCPUs (AMD EPYC).", "Together these used 25 vCPU-minutes."]}}